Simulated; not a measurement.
{"formula": "FrYPo2", "space_group": "P6_3/mmc", "property": "spin–orbit splittings at the band edges", "method": {"name": "r²SCAN with spin–orbit coupling", "program": "dft", "known_error": "In our tests on 11 semiconductors with no atom heavier than tellurium, r²SCAN's split-off energies were typically 5% under the measured ones (in Carrier and Wei, arXiv:cond-mat/0403409), while its gaps are usually too narrow, and its spin splittings have had only one test against measurement (Sakano et al., arXiv:1205.3005)."}, "notes": ["The bands, and so the gap, were made self-consistent with spin–orbit coupling, with no atom moved.", "The crystal has an inversion, which with time reversal keeps every level twofold, so no band's spins are split.", "The remaining notes are on the crystal's structure and ground state.", "Nearly all the compounds of Fr and Po from which the hull is built are copies of like elements' compounds, so a missing competing phase is likelier than usual.", "Without spin–orbit coupling, the gap in r²SCAN+rVV10 of a compound of Pb, Bi or Po can be far wider than the real one, as it is in PbTe and Bi₂Te₃.", "With spin–orbit coupling a gap in r²SCAN+rVV10 is usually too narrow, so it needn't be nearer the real one than the gap without."], "structure": {"cell": {"a": 4.605, "c": 18.395}, "sites": [["Fr", "2c", "1/3", "2/3", 0.25], ["Y", "2a", 0, 0, 0], ["Po", "4f", "1/3", "2/3", 0.5954]], "relaxed_in": "r²SCAN+rVV10", "starting_structure": "a guess, made by putting other elements into another crystal's structure, with its cell estimated from like compounds, by learned potentials and a fit to DFT's volumes"}, "values": {"r²SCAN_gap_without_the_coupling_eV": 1.43, "r²SCAN_gap_with_the_coupling_eV": 0.66, "valence_top_at": "Γ", "conduction_bottom_at": "M", "valence_spin_splitting_meV": 0, "valence_spin_splitting_coefficient_α_eV_Å": 0, "conduction_spin_splitting_meV": 0, "conduction_spin_splitting_coefficient_α_eV_Å": 0}, "ground_state": {"method": "r²SCAN+rVV10", "program": "dft", "energy_above_hull_meV_per_atom": 0, "magnetic_order": "none"}, "notes_on_the_results": {"notes": ["Without the coupling, neither edge is a threefold level that lies clear of the other bands, so no split-off energy is given."]}, "run_times": {"this_property": ["r²SCAN single point, 2 runs (8 atoms): 16 s (50 k-points) and 32 s (128 k-points) on 4 vCPUs (Intel Xeon).", "r²SCAN single point with band energies, 3 runs (8 atoms, 50 k-points): from 25 s (bands at 10 k-points) to 53 s (bands at 44 k-points) on 4 vCPUs (Intel Xeon), summing to 1.8 min.", "r²SCAN+SOC single point with band energies (8 atoms, 50 k-points, with a search for the band edges over many further k-points): 4.7 min on 16 vCPUs (Intel Xeon).", "Together these used 85 vCPU-minutes."]}}